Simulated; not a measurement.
{"formula": "NaAgFeCl4", "space_group": "I2_12_12_1", "property": "effective masses", "method": {"name": "r²SCAN+U without spin–orbit coupling or phonons, as the bare bands' conductivity masses, averaged over each edge's carriers at 300 K", "program": "The DFT code and BoltzTraP2 26.3.1"}, "notes": ["A carrier's mass is the harmonic mean over directions.", "The distance to the next band is the least at one k-point, among the states within 0.1 eV of the edge.", "The moments are held in their order, which a real crystal may have lost at 300 K. Another order, even of nearly the same energy, can halve or double a heavy mass.", "Values are capped at 50 mₑ. A heavier mass is only rough, and the interpolation's noise can make it far too light.", "These masses can depend strongly on the U, and with the same U two codes differed by a quarter in one of our tests. Real carriers in such a crystal may hop as small polarons, which are left out.", "The remaining notes are on the crystal's structure and ground state.", "In our tests on five chlorides and bromides, the gap in r²SCAN with a U was up to 1.5 eV too narrow.", "r²SCAN+U can choose the wrong magnetic order, or give one to a crystal that really has none.", "With a U, an order of the d orbitals can distort a crystal far more than it really does."], "caution": "Some of these results are doubtful; see the notes after them.", "structure": {"cell": {"a": 7.797, "b": 7.882, "c": 10.774}, "sites": [["Na", "4a", 0.0016, 0, 0.25], ["Ag", "4b", 0.25, 0.2481, 0], ["Fe", "4c", 0, 0.25, 0.6266], ["Cl", "8d", 0.0013, 0.4987, 0.5079], ["Cl", "8d", 0.2497, 0.2518, 0.2529]], "relaxed_in": "r²SCAN+U (U = 2.5 eV on Fe)", "starting_structure": "a calculated one from the Alexandria database"}, "values": {"electron_mass_mₑ": "over 50", "electron_masses_by_direction_mₑ": {"along b": 21, "along a": "over 50", "along c": "over 50"}, "electron_density_of_states_mass_mₑ": 24, "effective_density_of_conduction_states_at_300_K_per_cm3": 2.9e+21, "distance_to_the_next_conduction_band_of_its_spin_eV": 0.0, "hole_mass_mₑ": 4.7, "hole_masses_by_direction_mₑ": {"along c": 2.9, "along b": 5.5, "along a": 9.2}, "hole_density_of_states_mass_mₑ": 4.1, "effective_density_of_valence_states_at_300_K_per_cm3": 2.1e+20, "distance_to_the_next_valence_band_of_its_spin_eV": 0.0}, "ground_state": {"method": "r²SCAN+U", "program": "dft", "energy_above_hull_meV_per_atom": 34, "magnetic_order": "antiferromagnetic"}, "notes_on_the_results": {"notes": ["Electrons: 21.2 mₑ along b, 380 along a and 1500 along c, with a harmonic mean of 59. Their density-of-states mass, with all bands and valleys, is 23.8 mₑ. Two bands of one spin meet at the edge, to within 5 meV.", "HSE06 puts a band edge in another valley, so the masses may differ from these.", "The magnetic cell is twice as large as the crystal's primitive cell. That folds the bands, so the next band can be the same one, brought from another wavevector.", "The remaining notes are on the crystal's structure and ground state.", "The crystal's structure is within 0.1 Å of space group Imma.", "The crystal's relaxation began in space group Imma with 14 atoms in the primitive cell, and didn't keep that symmetry."], "on_the_method": {"known_error": "We have no test on magnets or on bands as narrow as its electrons' and holes', whose masses depend strongly on the functional and the U, and whose real carriers often hop as small polarons."}}, "run_times": {"this_property": ["r²SCAN+U single point with band energies, 8 runs (28 atoms, 64 k-points, spin-polarised): from 31 s (bands at 1 k-point) to 11 min (bands at 160 k-points) on 16 vCPUs, summing to 35 min.", "BoltzTraP2, band interpolation and Boltzmann transport (28 atoms, 22 bands, 168 irreducible k-points): 7 s on 4 vCPUs (AMD EPYC).", "Together these used 9.3 vCPU-hours."]}}